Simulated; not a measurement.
{"formula": "Mg2SnO4", "space_group": "P4_122", "property": "refractive index and optical absorption", "method": {"name": "r²SCAN by independent particles, moved to HSE06's gap, without excitons, local fields, phonons or spin–orbit coupling", "program": "dft", "known_error": "In our tests on 54 crystals with direct gaps over 1.2 eV, it missed the refractive index measured below the gap by 3% on average, while Abbe numbers were about a quarter too high, and absorption near the edge was often only half the measured."}, "notes": ["The remaining notes are on the crystal's structure and ground state.", "The gap in r²SCAN is typically 20 to 30% too narrow, by our tests."], "values": {"refractive_index_at_long_wavelengths": 1.77, "electronic_permittivity": 3.13, "refractive_index_at_589_nm": 1.79, "birefringence_at_long_wavelengths": 0.004, "birefringence_at_589_nm": 0.005, "abbe_number": 44, "onset_of_direct_absorption_at_1_per_μm_eV": 4.92, "onset_above_band_gap_eV": 0.17, "onset_of_direct_absorption_at_10_per_μm_eV": 5.49, "direct_absorption_at_589_nm_per_μm": 0, "efficiency_of_an_ideal_solar_cell_0.5_μm_thick_by_direct_absorption_percent": 0.0}, "structure": {"cell": {"a": 6.113, "c": 8.635}, "sites": [["Mg", "4a", 0, 0.2326, 0], ["Mg", "4c", 0.251, 0.251, 0.375], ["Sn", "4b", 0.5, 0.2343, 0], ["O", "8d", 0.0132, 0.2532, 0.7578], ["O", "8d", 0.2552, 0.4782, 0.9905]], "relaxed_in": "r²SCAN", "starting_structure": "a calculated one from the Alexandria database"}, "ground_state": {"method": "r²SCAN", "program": "dft", "energy_above_hull_meV_per_atom": 0, "magnetic_order": "none"}, "notes_on_the_results": {"notes": ["Every transition is moved up by 0.98 eV, which makes the least direct gap 4.85 eV, as in HSE06. The band gap in HSE06 is 4.75 eV, and without phonons nothing is absorbed between the two.", "The transition across r²SCAN's least direct gap, at Γ, is weak: its Kane energy 2|p|²/m is 0.16 eV, as a mean over polarisations (0.00 across c and 0.49 along c). The first transition at that point whose mean Kane energy is 1 eV or more lies 0.06 eV higher.", "The polarisations' onsets lie close together: their spread, from where one reaches 1 per μm to where all do, is 0.01 eV.", "Up to 12 eV, the mean ε₂, smoothed, has peaks of 1.5 at 7.1 eV, 1.5 at 8.0 eV, 3.5 at 9.2 eV and 3.7 at 10.7 eV.", "The onsets share the error of HSE06's gap. In our tests on crystals other than halides to which it gave 4 to 6 eV, HSE06 missed 14 measured band gaps by 0.4 eV on average, nearly always too narrow, and 28 edges of absorption by as much, either way."]}, "run_times": {"this_property": ["HSE06 single point with band energies (28 atoms, 3×3×3 k-mesh, bands at 1 k-point): 31 s on 16 vCPUs (AMD EPYC).", "r²SCAN single point with independent-particle optics, 2 runs (28 atoms, 64 k-points): 28 s (1 k-point for the optics, 45 empty bands) and 8.5 min (75 empty bands) on 4 vCPUs (AMD EPYC).", "Together these used 44 vCPU-minutes."]}}